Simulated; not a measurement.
{"formula": "CaRuCl6", "space_group": "C2/m", "property": "band gap", "method": {"name": "HSE06, without phonons or spin–orbit coupling", "program": "dft", "known_error": "In our one test on a magnet of a 4d or 5d metal HSE06's gap was about 2 eV wider than the measured one, and in 44 magnetic insulators of 3d metals it missed by 0.7 eV on average."}, "notes": ["Whether the gap is direct is judged in the zone of the magnetic cell, which is twice as large as the crystal's primitive cell and folds its bands.", "The remaining notes are on the crystal's structure and ground state.", "r²SCAN+rVV10 can choose the wrong magnetic order, or give one to a crystal that really has none."], "caution": "The crystal's structure or ground state is in some doubt; see the notes after the results.", "structure": {"cell": {"a": 7.763, "b": 9.717, "c": 6.667, "beta": 114.17}, "sites": [["Ca", "2a", 0, 0, 0], ["Ru", "2c", 0, 0, 0.5], ["Cl", "4i", 0.2691, 0, 0.4276], ["Cl", "8j", 0.1333, 0.1704, 0.768]], "relaxed_in": "r²SCAN+rVV10", "starting_structure": "a calculated one from the Alexandria database"}, "values": {"band_gap_eV": 1.9, "gap_type": "indirect, but nearly direct", "least_direct_gap_eV": 1.92}, "ground_state": {"method": "r²SCAN+rVV10", "program": "dft", "energy_above_hull_meV_per_atom": 75, "band_gap_eV": 0.56, "magnetic_order": "antiferromagnetic", "kind_of_order_is_decided_in_this_method": false}, "notes_on_the_results": {"notes": ["The remaining notes are on the crystal's structure and ground state.", "The magnetic order is undecided, since the lowest states are too close to rank with confidence.", "The ground state leaves out spin–orbit coupling, which is strong on Ru, and can change or remove the moments, and with them the order and any gap."]}, "run_times": {"this_property": ["HSE06 single point with band energies (16 atoms, 18 k-points, bands at 9 k-points, spin-polarised): 36 s on 16 vCPUs (AMD EPYC)."]}}